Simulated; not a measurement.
{"formula": "SrSe", "space_group": "P6_3/mmc", "property": "relaxed structure and formation energy", "method": {"name": "r²SCAN+rVV10", "program": "dft"}, "notes": ["A learned potential took the relaxation's first steps, and DFT finished it. No distortion of lower symmetry was looked for, except any that an order of spins or orbitals brings, so the crystal may be unstable against one.", "The hull is built from a list of measured and predicted phases of these elements, in the same method. Most of those were relaxed by a learned potential and then loosely by DFT, which in a few left the potential's cell as it was.", "The formation energy is relative to fcc Sr (ferromagnetic in r²SCAN+rVV10, unlike the real metal; the moments lower that metal by about 8 meV per Sr atom) and trigonal Se.", "The gap in r²SCAN+rVV10 is typically 20 to 30% too narrow, by our tests."], "structure": {"cell": {"a": 4.329, "c": 7.586}, "sites": [["Sr", "2a", 0, 0, 0], ["Se", "2c", "1/3", "2/3", 0.25]], "relaxed_in": "r²SCAN+rVV10", "before_relaxation": {"source": "a calculated one from the Alexandria database", "space_group": "P6_3/mmc", "cell": {"a": 4.37, "c": 7.656}, "sites": [["Sr", "2a", 0, 0, 0], ["Se", "2c", "1/3", "2/3", 0.25]]}}, "values": {"formation_energy_eV_per_atom": -2.292, "energy_above_hull_meV_per_atom": 96, "cohesive_energy_eV_per_atom": 4.62, "band_gap_eV": 2.81, "gap_is_direct": false, "least_direct_gap_eV": 2.94, "density_g_per_cm3": 4.49, "volume_Å3_per_atom": 30.77, "magnetic_order": "none", "dimensions_of_bonding": 3, "is_polar": false, "nearest_neighbours_Å": {"Sr–Se": 3.14}, "neighbours": {"Sr": "6 Se at 3.14 Å [SrSe₆ octahedron]", "Se": "6 Sr at 3.14 Å"}, "shortest_distances_of_other_pairs_Å": {"Sr–Sr": 3.79}, "lowest_mixture_of_other_formulas": [{"formula": "Sr4Se3", "space_group": "R-3m", "share_of_atoms": 0.7, "formation_energy_eV_per_atom": -2.002, "structure_is_from": "Alexandria"}, {"formula": "SrSe2", "space_group": "I4/mcm", "share_of_atoms": 0.3, "formation_energy_eV_per_atom": -1.585, "structure_is_by_analogy": true}], "energy_above_that_mixture_meV_per_atom": -415}, "measured": ["Measured on SrSe (NaCl type, Fm-3m): band gap 3.81 eV (single crystal, 2 K, indirect, X conduction band to Γ valence band).", "Measured on SrSe (phase not stated): band gap 3.81 eV (2 K, indirect, X-Γ).", "Measured on SrSe (NaCl type, Fm-3m): band gap 3.81 eV (single crystal, 2 K, indirect, X conduction band to Gamma valence band).", "Measured on SrSe (Fm-3m): cohesive energy 776 kJ/mol (heats of formation).", "Measured on SrSe (Fm-3m): cohesive energy 191 kcal/mol (298 K).", "Measured on SrSe (rock-salt, Fm-3m): density 4.53 g/cm³ (calculated density).", "Measured on SrSe (phase not stated): density 4.54 g/cm³ (cubic).", "Measured on SrSe (Fm-3m): formation enthalpy -385.8 kJ/mol (298 K).", "Measured on SrSe (Fm-3m): smallest direct gap 4.47 eV (single crystal, optical spectra).", "Measured on SrSe (NaCl type, Fm-3m): smallest direct gap 4.47 eV (single crystal, 2 K, direct gap at X point).", "Measured on SrSe (Fm-3m): volume 30.23 Å³/atom (diffraction)."], "notes_on_the_results": {"notes": ["Through its 6 Se, Sr shares faces with 2 Sr, edges with 6 Sr, and corners with 12 Sr (Sr–Se–Sr 133°).", "The crystal lies 96 meV per atom above another structure of this formula, a measured one (COD 9008729) in space group Fm-3m. That structure has a formation energy of −2.388 eV per atom and 30.2 Å³ per atom, and is listed with 2 atoms in its primitive cell. On its own mesh of k-points, that structure's gap is 2.6 eV in r²SCAN+rVV10.", "No moments survive from a start with parallel spins.", "The band gap is indirect, from Γ to M. The least direct gap lies at Γ."], "on_the_method": {"known_error": "On compounds with a large volume per atom in our tests, it missed measured formation enthalpies by 0.06 eV per atom and volumes by 1.7% on average. Its competing phases and elements may have used any of our builds. Put on one zero, their energies agreed within 0.13 meV per atom in nine of ten, but about one magnetic run in fifty ended in another state."}}, "run_times": {"relaxation_and_ground_state": ["The learned potential PET-MAD, first guess at the structure, which DFT may not use (4 atoms): 14 s on 4 vCPUs (AMD EPYC).", "r²SCAN+rVV10 single point, 2 runs (4 atoms): 7 s (81 k-points, spin-polarised) and 7 s (405 k-points) on 4 vCPUs (AMD EPYC).", "r²SCAN+rVV10 relaxation (4 atoms, 81 k-points, 5 steps): 10 s on 4 vCPUs (AMD EPYC).", "r²SCAN+rVV10 single point with band energies, 2 runs (4 atoms, 81 k-points): 6 s (bands at 8 k-points) and 7 s (bands at 65 k-points) on 4 vCPUs (AMD EPYC).", "Together these used 3.4 vCPU-minutes."]}}